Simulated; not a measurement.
{"formula": "ZnGa2O4", "space_group": "Fd-3m", "property": "point defect", "of": {"defect": "F on O's site"}, "method": {"name": "r²SCAN supercell at one k-point, searched from several starting structures in PBEsol, corrected for its size, and set against HSE06's band edges", "program": "VASP 6.6.1, with our DFT code for the band edges and the permittivity, and pydefect 0.10.1 for the correction", "known_error": "Twenty donors' levels were 0.15 eV from measured ones on average, but the seven deeper than 0.1 eV were 0.4 off and the worst 1.4; formation energies were 0.5 eV off for Schottky and Frenkel pairs, nearly all in halides, and a like calculation of neutral oxygen vacancies was 0.8 eV off."}, "notes": ["Charges from +1 to −1 were calculated, in a supercell of 84 atoms whose images lie 10.2 Å apart. There, at one mean-value k-point, away from Γ, VASP relaxed eight defect structures with PBEsol, and then, with r²SCAN, the best at each charge that the defect held. A relaxation stops, often at its first step in the second functional, once it is predicted to gain under 4 meV more in the first or 8 meV in the second, and that gain is counted. One that runs out of steps may have up to 50 meV left. The size correction (after Kumagai and Oba) uses a static permittivity of 10.5.", "A DX centre isn't ruled out, since the search has missed that deep state of charge −1 in other such donors. Only the nearest neighbours are listed, so longer bonds may be left out. HSE06 often makes so wide a gap too narrow, by a few tenths of an eV or, in the widest, by over 2 eV, so levels may lie further from one edge or both than is given, and one just inside the true gap may be missed. The edges' error also passes into the formation energies of charged states, and of those with a shallow or localised carrier.", "The remaining notes are on the crystal's structure and ground state.", "The gap in r²SCAN is typically 20 to 30% too narrow, by our tests."], "caution": "The crystal's structure or ground state is in some doubt; see the notes after the results.", "structure": {"origin_choice": 2, "cell": {"a": 8.328}, "sites": [["Zn", "8a", 0.125, 0.125, 0.125], ["Ga", "16d", 0.5, 0.5, 0.5], ["O", "32e", 0.2616, 0.2616, 0.2616]], "relaxed_in": "r²SCAN", "starting_structure": "a calculated one from the Materials Project"}, "values": {"host_band_gap_eV": 4.4, "stable_charges": [1, 0], "transition_levels": [{"charges": "+1/0", "above_valence_band_eV": 4.37, "below_conduction_band_eV": 0.03, "kind": "shallow donor"}], "formation_energy_with_fermi_level_at_valence_band_top_eV": {"+1": -3.1, "0": 1.27}, "formation_energy_with_fermi_level_in_mid_gap_eV": -0.9, "growth_for_these_energies": {"favours_the_defect": "most", "chemical_potentials_from_elements_at_0_K_eV": {"F": -3.85, "O": -3.46}, "in_equilibrium_with": ["solid ZnF₂ from the Materials Project", "solid GaO from our own calculations"]}}, "ground_state": {"method": "r²SCAN", "program": "our DFT code", "energy_above_hull_meV_per_atom": 0, "magnetic_order": "none"}, "notes_on_the_results": {"notes": ["Aligned by the mean electrostatic potential, HSE06's valence-band top lies 0.85 eV below r²SCAN's, and its conduction-band bottom 0.32 eV above r²SCAN's, whose gap is 3.23 eV with the supercell's settings. Unless it is said below, a deep level stays put while those edges move, so its depth changes by that edge's shift.", "The level (+1/0) is shallow: no deeper state of its electron was found by a search that began in PBEsol, and a hydrogen-like model with a calculated band mass of 0.27 free-electron masses binds it by roughly 0.033 eV.", "At a charge of +1, it has 1 Zn at 2.12 Å and 3 Ga at 2.17 Å, where O had 1 Zn at 1.97 Å and 3 Ga at 1.99 Å.", "F₂ and O₂ are taken as no richer than at 1000 K and 1 bar, and all else is at 0 K. With the Fermi level less than 3.10 eV above the valence-band top its energy is below zero, so it would form until it had pushed the Fermi level back.", "The remaining notes are on the crystal's structure and ground state.", "Learned potentials relaxed some other structures of this formula and put them higher, and DFT didn't calculate them, so one may still be lower."]}, "run_times": {"this_property": ["Our DFT code, r²SCAN single point (14 atoms, 4×4×4 k-mesh): 5 s on 4 vCPUs (Intel Xeon Platinum 8259CL).", "Our DFT code, HSE06 single point with band energies (14 atoms, 4×4×4 k-mesh, bands at 1 k-point): 22 s on 16 vCPUs (AMD EPYC).", "Our DFT code, r²SCAN single point with band energies (14 atoms, 5×5×5 k-mesh, bands at 4 k-points): 6 s on 4 vCPUs (AMD EPYC).", "Our DFT code, r²SCAN DFPT Γ-point phonons, permittivity and Born charges with their ground state (14 atoms, 4×4×4 k-mesh, 4×4×4 k-mesh for the density and further k-points of its own for the field's response): 13 s on 16 vCPUs (AMD EPYC).", "pydefect, finite-size charge corrections, 7 runs: 2 to 4 s each on 4 vCPUs, summing to 17 s.", "Its runs, timed or not, include those on the perfect crystal, and any on an element, but not those behind its hull of competing phases."]}}